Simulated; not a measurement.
{"subject": "Diffusion of one Co adatom on one layer of pseudomorphic Cu on Rh(111)", "series": ["Adatoms on one layer of pseudomorphic Cu on Rh(111), in which the adatom changes", "Co adatoms on Rh(111), with a pseudomorphic cap beneath them, in which the cap changes"], "substrate": "The cell has Cu₁₆Rh₄₈ and one adatom, in 10.69 × 10.69 Å at 60°, and is 22.1 Å high. It was cut from the fcc crystal (a = 3.780 Å in PBEsol), with close-packed rows along x, and its lowest 32 atoms are held. The added element's arrangement is a chosen model, begun on the sites that continue the metal's own stacking, and wasn't compared with others, such as mixed, clustered or misfitted ones. The clean slab was relaxed in each semilocal method, also from one random shake, which found nothing lower by over 0.02 eV. No other reconstruction was tried, whatever the real face does.", "method": {"PBEsol": "Plane-wave PAW in the DFT code, with a cutoff of 420 eV (the middle of a smooth one), 3 × 3 k-points centred on Γ, Gaussian smearing of 0.15 eV extrapolated to zero, and a dipole correction. Spin is collinear, with a free moment. Each site and saddle is converged to 0.03 eV/Å on DFT's own forces, and each saddle's DFT curvature along its path is negative or nearly zero, unless a doubt says otherwise. Forces had an SCF tolerance of 1e-6 eV an atom, which is looser than the default. Each energy had the default, and the program's search for lower electronic states. In a magnetic slab that search keeps the order of the slab's moments.", "r²SCAN+rVV10": "Converged in the same way at its own lattice constant (+0.2%), with a cutoff of 510 eV. PBEsol's points didn't give its barriers, so it had a search of its own, from those paths.", "RPBE": "Converged in the same way at its own lattice constant (+1.9%), with a cutoff of 420 eV. PBEsol's points didn't give its barriers, so it had a search of its own, from those paths.", "search": "The learned potential PET-OMat-S v1.0.0, corrected to this case's 23 PBEsol points, proposed the structures. From 6 unlike places it found 2 sites and traced 2 paths between sites, and 4 exchanges with one surface atom, of which DFT followed the lowest if it came within about 0.6 eV of the hops. Every energy here is DFT's, but which sites a saddle joins, and the stability of each point in other directions, rest on that corrected potential.", "left_out": "The energies have no zero-point or thermal part, and no spin–orbit coupling. The cell is neutral, and the surface has no defects but those named."}, "known_errors": ["No measurement on a strained, capped, alloyed or partly covered metal was compared. Against 87 measured barriers on flat faces, mostly of metals, r²SCAN+rVV10's median error is 26% (0.08 eV), more often too high than too low, which misses our mark of 20%. Between cases that share an adatom or a substrate and differ by over 0.1 eV, it has the right order in 169 of 186 pairs, with a mean error of 47% of the mean difference. The measurements have errors too, and those of different laboratories sometimes differ severalfold. On the 67 that all three have, the median errors are 25% in r²SCAN+rVV10, 26% in PBEsol and 19% in RPBE.", "Against 26 measured adsorption energies of metal atoms, nearly all on metals, r²SCAN+rVV10's median error is 26% (0.53 eV; always guessing the measured median gives 15%), and it binds too strongly in 21. That misses our mark of 10%.", "A harder search from other starts, begun on another potential, was made for 24 random cases of this sort. It changed none of 31 barriers by over 0.03 eV, and 2 more had a value in only one of the searches. Rearranged structures are only met by chance, and it met one over 0.1 eV below the usual search's lowest in 1 of those cases. In one its lowest site was 1.6 eV (20%) higher.", "In 15 random cases on flat metals, two more layers with a finer k-mesh and more vacuum changed barriers by a mean of 0.01 eV (2% of their mean size) and at most 0.03 eV, and adsorption energies by a mean of 0.04 eV (1% or less of their mean size) and at most 0.14 eV. In 1 case the larger cell gave no barrier. In one more the two cells' lowest sites were unlike structures, 2.8 eV apart.", "In 11 random cases on flat metals, a wider cell changed barriers by a mean of 0.01 eV (3% of their mean size) and at most 0.07 eV, and adsorption energies by a mean of 0.04 eV (1% of their mean size) and at most 0.11 eV. In one more the two cells' lowest sites were unlike structures, 1.1 eV apart."], "meanings": "An adsorption energy is from the clean slab and the free atom, and is negative where the atom binds. A barrier for hopping is the highest saddle on the lowest route that was found from the adatom's lowest site to a copy of it, less that site's energy. A structure counts as rearranged, and not as a site, if an atom of the slab has left its place, or if the adatom lies over 2 Å below where it would touch the slab from above (by covalent radii). In an exchange the adatom takes a surface atom's place, and that atom becomes the adatom. Its barrier also counts from the lowest site.", "doubts": ["Some of these results are doubtful; see the notes after them."], "energies_eV": {"barrier for hopping, in the easiest direction": {"PBEsol": 0.077, "r²SCAN+rVV10": 0.053, "RPBE": 0.07}, "barrier for exchange with a surface atom": {"PBEsol": 0.195, "r²SCAN+rVV10": 0.515, "RPBE": 0.558}, "adsorption energy": {"PBEsol": -3.627, "r²SCAN+rVV10": -3.369, "RPBE": -2.594}}, "agreement_between_methods": ["The barrier for hopping spans 0.024 eV among these 3 methods, or 36% of their mean size.", "The adsorption energy spans 1.033 eV among these 3 methods, or 32% of their mean size.", "Of the easiest hop and exchange, the easiest hop is lower in PBEsol, r²SCAN+rVV10 and RPBE.", "They agree on the sign of each energy that more than one of them gives."], "rates_per_second": {"about": "At 25, 100, 250 and 400 °C, for crossing one copy of that saddle from the site that its barrier counts from, by transition-state theory with no tunnelling or recrossing. Every method takes PBEsol's prefactors, which treat the adatom alone, on a held slab, as a quantum harmonic oscillator. The prefactors haven't been checked against measurements, and an error of 0.1 eV in a barrier changes a rate 49-fold at 25 °C and 5.6-fold at 400 °C.", "hopping, in the easiest direction": {"prefactor": "2.8e12, 2.8e12, 2.8e12, 2.8e12 (from vibrations of 3.8, 3.8 and 5.8 THz at the site, and 5.1 and 5.8 THz across the saddle)", "note": "The barrier is under 3 kT from 25 °C in PBEsol, r²SCAN+rVV10 and RPBE. The motion is then no longer by separate hops, and the rate is only a scale.", "PBEsol": "1.4e11, 2.6e11, 5.1e11, 7.5e11", "r²SCAN+rVV10": "3.6e11, 5.5e11, 8.8e11, 1.1e12", "RPBE": "1.9e11, 3.2e11, 6.0e11, 8.5e11", "fastest_over_slowest": "2.5, 2.1, 1.7, 1.5"}, "exchange with a surface atom": {"prefactor": "2.8e12, 2.8e12, 2.8e12, 2.8e12 (assumed to be that for hopping in the easiest direction, so these rates may be tenfold off or more)", "PBEsol": "1.4e9, 6.6e9, 3.8e10, 9.8e10", "r²SCAN+rVV10": "5.6e3, 3.1e5, 3.1e7, 4.0e8", "RPBE": "1.1e3, 8.3e4, 1.2e7, 1.9e8", "fastest_over_slowest": "1.4e6, 8.0e4, 3.1e3, 5.2e2"}}, "routes_in_PBEsol": {"barrier for hopping, in the easiest direction": "Routes of this height span the whole plane. On the corrected potential one of them has 2 moves, of 1.5 and 1.5 Å, and advances by (-1.3, 2.3) Å.", "barrier for exchange with a surface atom": "On the corrected potential the Cu atom that is pushed out ends 3.0 Å from where the adatom was."}, "sites_and_saddles_in_PBEsol": {"lowest site": {"place": "an fcc hollow (above no atom of the second layer)", "nearest_neighbours_A": "3 Cu at 2.30", "height_over_the_clean_slab's_outermost_atom_A": 1.59, "most_displaced_atom_of_the_slab": "Cu, by 0.12 Å", "adatom's_Bader_charge_e": 0.14, "adatom's_Hirshfeld_moment_muB": 2.09, "cell's_moment_muB": 2.34, "change_in_the_work_function_eV": -0.3, "atoms_around_the_adatom_A": "Co 0.00 0.00 0.00; Cu -1.44 -0.83 -1.59; Cu 0.00 1.66 -1.58; Cu 1.44 -0.83 -1.58; Cu -2.64 1.52 -1.56; Cu 0.00 -3.05 -1.56; Cu 2.64 1.52 -1.56; Rh -1.33 0.77 -3.67; Rh 0.00 -1.54 -3.67; Rh 1.34 0.77 -3.66"}, "saddle of the hop": {"energy_over_the_lowest_site_eV": 0.077, "place": "a bridge", "nearest_neighbours_A": "2 Cu at 2.25, 1 Cu at 2.62, 1 Cu at 2.63", "height_over_the_clean_slab's_outermost_atom_A": 1.58, "most_displaced_atom_of_the_slab": "Cu, by 0.23 Å", "adatom's_Bader_charge_e": 0.14, "adatom's_Hirshfeld_moment_muB": 2.12, "cell's_moment_muB": 2.6, "change_in_the_work_function_eV": -0.3, "adatom's_rough_share_of_the_motion_along_the_path": 0.92, "atoms_around_the_adatom_A": "Co 0.00 0.00 0.00; Cu 0.81 1.34 -1.61; Cu -0.76 -1.37 -1.61; Cu -1.86 1.07 -1.50; Cu 1.87 -1.08 -1.50; Rh -0.64 0.37 -3.65; Cu -0.65 3.48 -1.57; Cu -3.34 -1.18 -1.57; Cu 3.38 1.15 -1.57; Cu 0.70 -3.50 -1.57; Rh 2.02 0.38 -3.66; Rh 0.68 -1.94 -3.66"}, "saddle of the exchange": {"energy_over_the_lowest_site_eV": 0.195, "nearest_neighbours_A": "3 Cu at 2.23", "height_over_the_clean_slab's_outermost_atom_A": 0.96, "most_displaced_atom_of_the_slab": "Cu, by 0.47 Å", "adatom's_Bader_charge_e": 0.15, "adatom's_Hirshfeld_moment_muB": 2.01, "cell's_moment_muB": 3.11, "change_in_the_work_function_eV": -0.07, "adatom's_rough_share_of_the_motion_along_the_path": 0.61, "atoms_around_the_adatom_A": "Co 0.00 0.00 0.00; Cu 0.00 -2.01 -0.97; Cu 1.74 1.01 -0.97; Cu -1.74 1.01 -0.97; Rh 0.00 0.01 -2.84; Cu 2.58 -1.48 -0.94; Cu -2.58 -1.48 -0.94; Cu 0.00 2.99 -0.94; Rh 1.35 -2.31 -3.06; Rh -1.35 -2.31 -3.06; Rh 2.68 0.00 -3.06; Rh -2.68 0.00 -3.06; Rh 1.33 2.34 -3.06; Rh -1.34 2.34 -3.06"}, "end of the exchange": {"nearest_neighbours_A": "1 Cu at 2.32, 1 Rh at 2.46, 2 Rh at 2.52, 2 Cu at 2.61, 2 Cu at 2.63, 2 Cu at 2.78", "height_over_the_clean_slab's_outermost_atom_A": -0.1, "most_displaced_atom_of_the_slab": "Cu, by 2.20 Å, with its neighbours 1 Co at 2.32, 2 Cu at 2.36 Å", "place": "in the place of the atom that it pushed out", "adatom's_Bader_charge_e": 0.18, "adatom's_Hirshfeld_moment_muB": 1.71, "cell's_moment_muB": 2.06, "change_in_the_work_function_eV": -0.21, "atoms_around_the_adatom_A": "Co 0.00 0.00 0.00; Cu -0.01 -1.48 1.78; Rh 0.00 1.47 -1.97; Rh 1.33 -0.84 -1.97; Rh -1.33 -0.84 -1.97; Cu 1.33 2.24 0.11; Cu -1.33 2.24 0.11; Cu 2.63 -0.08 0.13; Cu -2.63 -0.08 0.13; Cu 1.38 -2.41 0.12; Cu -1.39 -2.41 0.12; Rh 2.67 1.47 -1.97; Rh -2.67 1.47 -1.97; Rh 0.00 -3.16 -1.98"}, "other site 1": {"energy_over_the_lowest_site_eV": 0.032, "place": "an hcp hollow (above an atom of the second layer)", "nearest_neighbours_A": "1 Cu at 2.30, 2 Cu at 2.31", "height_over_the_clean_slab's_outermost_atom_A": 1.6, "most_displaced_atom_of_the_slab": "Cu, by 0.13 Å", "adatom's_Bader_charge_e": 0.14, "adatom's_Hirshfeld_moment_muB": 2.12, "cell's_moment_muB": 2.51, "change_in_the_work_function_eV": -0.3, "atoms_around_the_adatom_A": "Co 0.00 0.00 0.00; Cu 0.00 -1.67 -1.59; Cu -1.45 0.84 -1.59; Cu 1.45 0.84 -1.59; Cu 2.64 -1.52 -1.57; Cu -2.64 -1.52 -1.57; Cu 0.00 3.05 -1.57; Rh 0.00 0.00 -3.66"}}, "in_the_other_searches": {"r²SCAN+rVV10": {"lowest site": {"place": "an fcc hollow (above no atom of the second layer)", "nearest_neighbours_A": "3 Cu at 2.35", "size_of_the_adatom's_moment_muB": 2.16}, "saddle of the easiest hop": {"place": "a bridge", "nearest_neighbours_A": "2 Cu at 2.30, 1 Cu at 2.65, 1 Cu at 2.73", "size_of_the_adatom's_moment_muB": 2.19}}, "RPBE": {"lowest site": {"place": "an fcc hollow (above no atom of the second layer)", "nearest_neighbours_A": "3 Cu at 2.40", "size_of_the_adatom's_moment_muB": 2.13}, "saddle of the easiest hop": {"place": "a bridge", "nearest_neighbours_A": "2 Cu at 2.35, 1 Cu at 2.70", "size_of_the_adatom's_moment_muB": 2.16}}}, "clean_surface": {"work_function_eV": {"PBEsol": 4.86, "r²SCAN+rVV10": 4.84, "RPBE": 4.52}, "top_layer's_d_band_centre_from_the_Fermi_level_eV": {"PBEsol": {"Cu": -2.11}}, "largest_Hirshfeld_moment_of_an_atom_muB": {"PBEsol": 0.0, "r²SCAN+rVV10": 0.43, "RPBE": 0.0}}, "free_atom": {"moment_muB": {"PBEsol": 3.0, "r²SCAN+rVV10": 3.0, "RPBE": 3.0}}, "notes_on_the_results": {"doubts": ["The clean slab is magnetic in r²SCAN+rVV10 (up to 0.43 μB on an atom), but not in PBEsol and RPBE. That magnetism may be an error of the functional, which its values then carry."]}, "run_times": ["r²SCAN+rVV10 relaxation of a bulk metal in the DFT code (1 atoms): 9 s on 8 vCPUs (AMD EPYC).", "r²SCAN+rVV10 relaxation of a clean slab (64 atoms): 2,117 s on 16 vCPUs (AMD EPYC).", "PBEsol relaxation of a bulk metal in the DFT code (1 atoms): 8 s on 8 vCPUs (AMD EPYC).", "PBEsol relaxation of a clean slab, 2 runs (64 atoms): 43 to 260 s each on 16 vCPUs (AMD EPYC).", "search for sites and paths on the learned potential PET-OMat-S v1.0.0 (65 atoms): 96 s on 8 vCPUs (Intel Xeon).", "PBEsol single points that steer the search in the DFT code, 7 runs (65 atoms): 75 to 330 s each on 16 vCPUs (AMD EPYC, AMD EPYC 9755, Intel Xeon).", "search for sites and paths on the learned potential PET-OMat-S v1.0.0, corrected to the DFT points so far, 19 runs (65 atoms): 88 to 642 s each on 8 vCPUs (AMD EPYC, Intel Xeon).", "PBEsol points that settle a minimum, and its search for lower states, in the DFT code, 3 runs (65 atoms): 242 to 288 s each on 16 vCPUs (AMD EPYC).", "PBEsol points that settle a saddle, and its search for lower states, in the DFT code, 3 runs (65 atoms): 336 to 716 s each on 16 vCPUs (AMD EPYC, Intel Xeon).", "PBEsol single point of a clean slab, with the search for lower states, in the DFT code (64 atoms): 245 s on 16 vCPUs (AMD EPYC).", "PBEsol states of a free atom in the DFT code (1 atoms): 26 s on 8 vCPUs (AMD EPYC).", "PBEsol single points for the adatom's vibrations in the DFT code, 2 runs (65 atoms): 698 to 715 s each on 16 vCPUs (AMD EPYC 9755, Intel Xeon 6975P-C).", "r²SCAN+rVV10 single point of a clean slab, with the search for lower states, in the DFT code (64 atoms): 1,491 s on 16 vCPUs (Intel Xeon Platinum 8488C).", "r²SCAN+rVV10 states of a free atom in the DFT code (1 atoms): 152 s on 8 vCPUs (AMD EPYC).", "r²SCAN+rVV10 points that settle a minimum, and its search for lower states, in the DFT code, 2 runs (65 atoms): 619 to 1,685 s each on 16 vCPUs (AMD EPYC, Intel Xeon).", "r²SCAN+rVV10 points that settle a saddle, and its search for lower states, in the DFT code, 2 runs (65 atoms): 746 to 2,878 s each on 16 vCPUs (AMD EPYC, Intel Xeon).", "r²SCAN+rVV10 single points that steer the search in the DFT code (65 atoms): 460 s on 16 vCPUs (Intel Xeon 6975P-C).", "RPBE relaxation of a bulk metal in the DFT code (1 atoms): 8 s on 8 vCPUs (AMD EPYC).", "RPBE relaxation of a clean slab, 2 runs (64 atoms): 54 to 411 s each on 16 vCPUs (AMD EPYC).", "RPBE single point of a clean slab, with the search for lower states, in the DFT code (64 atoms): 342 s on 16 vCPUs (AMD EPYC).", "RPBE states of a free atom in the DFT code (1 atoms): 30 s on 8 vCPUs (AMD EPYC).", "RPBE points that settle a minimum, and its search for lower states, in the DFT code, 2 runs (65 atoms): 307 to 590 s each on 16 vCPUs (AMD EPYC, Intel Xeon).", "RPBE points that settle a saddle, and its search for lower states, in the DFT code, 2 runs (65 atoms): 1,134 to 2,174 s each on 16 vCPUs (Intel Xeon).", "r²SCAN+rVV10 points that settle a saddle, and its search for lower states, in the DFT code, 2 runs (65 atoms): 72 to 120 s each on one H100.", "r²SCAN+rVV10 single points that steer the search in the DFT code, 2 runs (65 atoms): 40 to 43 s each on one H100.", "r²SCAN+rVV10 points that settle a minimum, and its search for lower states, in the DFT code (65 atoms): 60 s on one H100.", "RPBE points that settle a saddle, and its search for lower states, in the DFT code, 2 runs (65 atoms): 32 to 36 s each on one H100.", "RPBE single points that steer the search in the DFT code, 3 runs (65 atoms): 14 to 17 s each on one H100.", "RPBE points that settle a minimum, and its search for lower states, in the DFT code (65 atoms): 36 s on one H100."]}